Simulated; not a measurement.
{"reaction": "As(nPr)3 → AsH(nPr)2 + propene", "what": "β-Hydride elimination from nPr in tripropylarsine, in the gas", "ligands": {"nPr": "propyl"}, "about": "Each species is calculated as one uncharged molecule in vacuum, in its lowest form found, whatever its form in a real solid, liquid or vapour. Molecules are chosen to fill series, and some have never been made.", "series": ["β-Hydride elimination from nPr in M(nPr)3, in the gas", "β-Hydride elimination from X in AsX3, in the gas"], "method": {"program": "The DFT code, in Gaussian basis sets, with all electrons and scalar relativity (X2C).", "structures": "Shapes, conformers and spins were searched with the learned potential OrbMol-v2. The lowest few of each spin were then relaxed in PBE0-D3(BJ), which also gave the harmonic vibrations. That used x2c-TZVPPall on C and H, and the energies' basis on other atoms.", "energies": "Single points on those structures, each with a search for lower electronic states, in x2c-TZVPPall (quadruple zeta from K on) with added diffuse functions, and with no counterpoise correction. Open shells are unrestricted, and so is a singlet where that lowers it. Each species has the spin that is lowest in ωB97M-V, which is the main method. ωB97M(2) is a double hybrid.", "CCSD(T)": "On restricted Hartree–Fock orbitals, in x2c-TZVPPall, plus MP2's change on going to x2c-QZVPPall with added diffuse functions. Hf to Hg instead have cc-pwCVTZ-PP and cc-pwCVQZ-PP, with core potentials. The valence is correlated, with any shells just under it, and the rest is frozen. It isn't extrapolated to a complete basis.", "thermal_terms": "An ideal gas at 1 bar, of rigid rotors with PBE0-D3(BJ)'s unscaled harmonic vibrations. The entropy of modes under about 100 cm⁻¹ is damped by Grimme's formula. Only one conformer counts, so entropies and free energies of floppy molecules are rough. All the methods share these terms, and the spin–orbit shift.", "charges_and_bond_orders": "Intrinsic charges and spin populations come from the DFT code's own form of intrinsic atomic orbitals, and bond orders are Wiberg–Mayer indices in similar orbitals.", "spin_orbit_coupling": "Only degenerate radicals' first-order lowering is counted, from their PBE0 orbitals, or for a free atom from the DFT code's built-in PBE atom."}, "check_against_measurements": "This kind of step is unchecked, as the check had no such case. On 16 measured enthalpies of reductive elimination (of H2, CH4, SiH4 or a halogen, mostly from groups 13 and 14), ωB97M-V is off by a mean of 11 kJ/mol (3.7%), and passes the marks that were set beforehand.", "check_of_the_search": "Of 139 random reactions that were searched again, with 2.5 times the effort and other random starts, 0 of 263 species and 2 of 32 saddles came out over 4 kJ/mol lower. The largest fall in a barrier was 41 kJ/mol (13%). The reaction enthalpies moved by a mean of 0.1 kJ/mol (0.04%). That leaves out 1 whose repeat hadn't ended.", "products_less_reactants": {"enthalpy_at_298_K_kJ_per_mol": {"ωB97M-V": 97.7, "PBE0-D3(BJ)": 108.2, "r²SCAN-D4": 99.1, "ωB97M(2)": 101.7, "CCSD(T)": 98.4}, "agreement": "The 5 values agree on its sign. They span 11 kJ/mol, or 11% of ωB97M-V's.", "its_parts_kJ_per_mol": {"ωB97M-V electronic energy": 113.1, "spin–orbit shift": 0.0, "PBE0-D3(BJ) zero-point energy": -16.0, "heating to 298 K": 0.6}, "PBE0-D3(BJ)_entropy_at_298_K_J_per_mol_K": 183, "ωB97M-V_Gibbs_energy_at_1_bar_kJ_per_mol": {"298 K": 43, "500 K": 3, "700 K": -37}, "D3(BJ)_dispersion's_part_of_PBE0's_value_kJ_per_mol": 11.9}, "barrier": {"path": "One step, in the reactant's spin, in which a hydrogen moves from the ligand's β carbon to the centre, through a four-membered ring. No other mechanism was searched, and one may be faster.", "search": "It's the lowest found in 48 tries with the learned potential OrbMol-v2, refined in PBE0-D3(BJ). It was followed downhill to both sides in PBE0-D3(BJ) too. ", "check_against_measurements": "This reaction counts as unchecked, as the check had too few cases like it. A check on 9 measured activation energies (of β-hydride elimination from alkyls of B, Al and Ga, and of the decay of SiH4, Si2H6 and GeH4) missed its marks, as only 5 gave a saddle in PBE0. With ωB97M-V added for such saddles, 9 of the same cases give one, and ωB97M-V is off by a mean of 10 kJ/mol (6.3%), and most on Si2H6, whose saddle lies under its products. Its changes between like molecules are 83% off, and too few are clear for a verdict.", "from_the_separate_reactants_to_the_saddle_without_tunnelling": {"enthalpy_at_298_K_kJ_per_mol": {"ωB97M-V": 279.0, "PBE0-D3(BJ)": 258.4, "r²SCAN-D4": 241.4, "ωB97M(2)": 278.0, "CCSD(T)": 264.1}, "agreement": "The 5 values agree on its sign. They span 38 kJ/mol, or 13% of ωB97M-V's.", "its_parts_kJ_per_mol": {"ωB97M-V electronic energy": 298.8, "spin–orbit shift": 0.0, "PBE0-D3(BJ) zero-point energy": -20.0, "heating to 298 K": 0.2}, "PBE0-D3(BJ)_entropy_at_298_K_J_per_mol_K": 9, "ωB97M-V_Gibbs_energy_at_1_bar_kJ_per_mol": {"298 K": 276, "500 K": 274, "700 K": 270}, "D3(BJ)_dispersion's_part_of_PBE0's_value_kJ_per_mol": -0.4}, "saddle_in_PBE0-D3(BJ)": {"imaginary_wavenumber_cm⁻¹": 1045, "breaking": [{"bond": "C–H", "length_Å": 1.372, "order": 0.44}, {"bond": "As–C", "length_Å": 2.634, "order": 0.56}], "forming": [{"bond": "As–H", "length_Å": 1.782, "order": 0.52}], "moving_hydrogen's_intrinsic_charge_e": 0.08, "centre's_intrinsic_charge_e": 0.38, "atoms_Å": "As 0.000 0.000 0.000; C -2.144 -0.483 3.745; C -1.247 -0.815 2.563; C -1.091 0.359 1.612; H -2.252 -1.335 4.418; H -1.737 0.350 4.323; H -3.143 -0.193 3.410; H -0.269 -1.133 2.931; H -1.660 -1.669 2.016; H -2.071 0.696 1.270; H -0.624 1.207 2.123; C -2.354 -0.737 -2.681; C -2.388 0.016 -1.371; C -1.868 1.313 -1.313; H -3.100 -0.348 -3.379; H -2.546 -1.801 -2.537; H -1.373 -0.633 -3.149; H -3.250 -0.183 -0.734; H -1.464 -0.741 -0.696; H -1.272 1.705 -2.127; H -2.186 2.023 -0.562; C 4.116 -1.036 0.864; C 2.858 -0.598 0.133; C 1.637 -0.528 1.033; H 4.357 -0.346 1.677; H 4.978 -1.078 0.194; H 3.987 -2.028 1.304; H 2.659 -1.286 -0.695; H 3.027 0.380 -0.330; H 1.786 0.188 1.849; H 1.446 -1.502 1.496"}}, "rates": {"method": "Transition-state theory for this one path, with no tunnelling or recrossing. It's capped where the step or its reverse would outrun the collisions of hard spheres 5 Å across. It's the forward rate alone, in the high-pressure limit, so a small molecule at a reactor's pressure can be far slower, and a surface far faster. The rates aren't checked against measurements, and an error of 10 kJ/mol changes one 8-fold at 300 °C. The methods share their entropies, whose error can be tenfold too, and isn't in the spread.", "200 °C": {"log10_of_the_rate_per_s": {"ωB97M-V": -17.2, "PBE0-D3(BJ)": -15.0, "r²SCAN-D4": -13.1, "ωB97M(2)": -17.1, "CCSD(T)": -15.6}, "spread_across_methods_in_powers_of_ten": 4.2, "in_ωB97M-V": {"set_by": "the saddle", "ΔH_kJ_per_mol": 280, "log10_of_the_prefactor_of_exp(−ΔH/RT)_per_s": 13.6}}, "300 °C": {"log10_of_the_rate_per_s": {"ωB97M-V": -11.7, "PBE0-D3(BJ)": -9.9, "r²SCAN-D4": -8.3, "ωB97M(2)": -11.6, "CCSD(T)": -10.4}, "spread_across_methods_in_powers_of_ten": 3.4, "in_ωB97M-V": {"set_by": "the saddle", "ΔH_kJ_per_mol": 280, "log10_of_the_prefactor_of_exp(−ΔH/RT)_per_s": 13.8}}, "400 °C": {"log10_of_the_rate_per_s": {"ωB97M-V": -7.9, "PBE0-D3(BJ)": -6.3, "r²SCAN-D4": -4.9, "ωB97M(2)": -7.8, "CCSD(T)": -6.7}, "spread_across_methods_in_powers_of_ten": 2.9, "in_ωB97M-V": {"set_by": "the saddle", "ΔH_kJ_per_mol": 280, "log10_of_the_prefactor_of_exp(−ΔH/RT)_per_s": 13.9}}}, "species": [{"species": "As(nPr)3", "name": "tripropylarsine", "formula": "C9H21As", "spin": "singlet", "starts_relaxed": {"by the learned potential": 72, "by DFT, until clearly higher": 2}, "in_PBE0-D3(BJ)": {"bonds_to_the_centre": [{"ligand": "nPr", "count": 3, "distances_Å": {"As–C": 1.972}, "bond_order": 0.96, "relaxed_force_constant_N_per_m": 237, "ligand's_intrinsic_charge_e": -0.17}], "angles_degrees": {"C–As–C": [97]}, "centre's_charge_e": {"intrinsic": 0.51, "Bader": 0.85}, "dipole_moment_D": 0.93, "highest_filled_level_eV": -6.37, "orbital_gap_eV": 6.21, "zero_point_energy_kJ_per_mol": 741.7, "entropy_at_298_K_J_per_mol_K": 506, "strongest_harmonic_infrared_bands_[cm⁻¹,km/mol]": [[1109, 30], [1489, 29], [3039, 81], [3042, 136], [3116, 251]], "atoms_Å": "As 0.000 0.000 0.000; C -1.943 0.951 3.733; C -1.026 0.283 2.722; C -1.148 0.889 1.334; H -1.844 0.502 4.724; H -1.717 2.016 3.825; H -2.989 0.863 3.430; H 0.009 0.358 3.069; H -1.250 -0.787 2.672; H -2.177 0.798 0.975; H -0.900 1.955 1.350; C -2.064 1.768 -3.351; C -1.767 0.877 -2.156; C -0.427 1.190 -1.513; H -2.086 2.821 -3.060; H -3.029 1.527 -3.802; H -1.298 1.657 -4.122; H -2.566 0.986 -1.417; H -1.784 -0.172 -2.467; H 0.377 1.070 -2.245; H -0.394 2.225 -1.160; C 4.166 1.121 0.061; C 2.857 0.483 -0.375; C 1.692 0.871 0.518; H 4.097 2.211 0.042; H 4.992 0.828 -0.590; H 4.423 0.825 1.081; H 2.963 -0.606 -0.381; H 2.642 0.770 -1.409; H 1.539 1.955 0.515; H 1.896 0.574 1.551"}}, {"species": "AsH(nPr)2", "name": "dipropylarsine", "formula": "C6H15As", "spin": "singlet", "starts_relaxed": {"by the learned potential": 36, "by DFT, until clearly higher": 3}, "in_PBE0-D3(BJ)": {"bonds_to_the_centre": [{"ligand": "H", "count": 1, "distances_Å": {"As–H": 1.524}, "bond_order": 0.97, "relaxed_force_constant_N_per_m": 272, "ligand's_intrinsic_charge_e": -0.05}, {"ligand": "nPr", "count": 2, "distances_Å": {"As–C": 1.975}, "bond_order": 0.97, "relaxed_force_constant_N_per_m": 233, "ligand's_intrinsic_charge_e": -0.15}], "angles_degrees": {"C–As–C": [99], "C–As–H": [95]}, "centre's_charge_e": {"intrinsic": 0.35, "Bader": 0.82}, "dipole_moment_D": 1.22, "highest_filled_level_eV": -6.66, "orbital_gap_eV": 6.44, "zero_point_energy_kJ_per_mol": 516.3, "entropy_at_298_K_J_per_mol_K": 425, "strongest_harmonic_infrared_bands_[cm⁻¹,km/mol]": [[2156, 134], [3039, 46], [3054, 48], [3117, 112], [3120, 49]], "atoms_Å": "As 0.000 0.000 0.000; H -0.325 1.057 -1.049; C -3.302 -2.575 0.990; C -1.990 -1.813 1.088; C -1.750 -0.909 -0.109; H -3.321 -3.209 0.100; H -4.149 -1.888 0.922; H -3.460 -3.215 1.860; H -1.988 -1.216 2.005; H -1.160 -2.519 1.186; H -1.731 -1.495 -1.031; H -2.550 -0.174 -0.209; C -1.789 2.852 2.769; C -1.660 1.933 1.563; C -0.344 1.181 1.545; H -1.720 2.286 3.701; H -0.994 3.600 2.779; H -2.745 3.380 2.769; H -2.492 1.223 1.562; H -1.758 2.515 0.642; H 0.498 1.879 1.566; H -0.243 0.555 2.437"}}, {"species": "propene", "name": "propene", "formula": "C3H6", "smiles": "C=CC", "spin": "singlet"}], "run_times": ["search over shapes, conformers and spins, with the learned potential OrbMol-v2, 3 runs (9 to 31 atoms): 18 to 438 s each on 4 vCPUs (AMD EPYC).", "PBE0-D3(BJ) relaxations and vibrations, in the DFT code (31 atoms): 221 s on 16 vCPUs (AMD EPYC).", "single points in four functionals, with PBE0's charges and bond orders, in the DFT code, 2 runs (31 atoms): 103 to 157 s each on 16 vCPUs (AMD EPYC).", "PBE0-D3(BJ) relaxations and vibrations, in the DFT code (22 atoms): 245 s on 8 vCPUs (AMD EPYC).", "single points in four functionals, with PBE0's charges and bond orders, in the DFT code (22 atoms): 110 s on 8 vCPUs (AMD EPYC).", "PBE0-D3(BJ) relaxations and vibrations, in the DFT code (9 atoms): 12 s on 4 vCPUs (AMD EPYC).", "single points in four functionals, with PBE0's charges and bond orders, in the DFT code (9 atoms): 27 s on 4 vCPUs (AMD EPYC).", "CCSD(T) in a triple-zeta basis, and MP2 in a quadruple-zeta one, in the DFT code, 2 runs (31 atoms): 46 to 55 s each on one H200.", "CCSD(T) in a triple-zeta basis, and MP2 in a quadruple-zeta one, in the DFT code (22 atoms): 219 s on 32 vCPUs (AMD EPYC).", "CCSD(T) in a triple-zeta basis, and MP2 in a quadruple-zeta one, in the DFT code (9 atoms): 7 s on 8 vCPUs (AMD EPYC).", "search for the saddle point, with the learned potential OrbMol-v2 (31 atoms): 2,009 s on 4 vCPUs (AMD EPYC).", "PBE0-D3(BJ) saddle search and vibrations, in the DFT code (31 atoms): 585 s on 16 vCPUs (AMD EPYC)."]}